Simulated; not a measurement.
{"formula": "Ca3Pt2Ga4", "space_group": "C2/m", "property": "Bader charges", "method": {"name": "r²SCAN, with Bader's analysis of the density", "program": "our DFT code", "known_error": "In our tests on over 100 crystals, our DFT code's and VASP's mean charges of an element differed by 0.01 e in the median, and by about 0.3 e at most, in perchlorates, where our DFT code's match a calculation with all the electrons."}, "notes": ["Sites are numbered by element in the order of the structure's list, and are given only where an element's atoms differ by 0.05 e or more.", "A Bader charge is not an oxidation state: in a salt it's usually smaller, and in an alloy it also counts how the atoms share the space.", "Our own script averages the atoms' charges, and gives any maximum of the density on a bond between two like atoms of a non-metal or metalloid to those atoms.", "Electrons between the atoms, as in an electride, count as an atom's unless the density has a maximum there.", "The values leave out spin–orbit coupling."], "structure": {"cell": {"a": 10.83, "b": 4.263, "c": 8.869, "beta": 109.95}, "sites": [["Ca", "2a", 0, 0, 0], ["Ca", "4i", 0.378, 0, 0.3106], ["Pt", "4i", 0.3381, 0, 0.6939], ["Ga", "4i", 0.1266, 0, 0.4297], ["Ga", "4i", 0.2736, 0, 0.9376]], "relaxed_in": "r²SCAN", "starting_structure": "a calculated one from the Alexandria database"}, "values": {"mean_charges_e": {"Ca": 1.4, "Pt": -1.58, "Ga": -0.26}, "charges_of_unlike_sites_e": {"Ga1": 0.05, "Ga2": -0.57}, "mean_basin_volumes_Å3": {"Ca": 14.2, "Pt": 30.2, "Ga": 22.4}}, "ground_state": {"method": "r²SCAN", "program": "our DFT code", "energy_above_hull_meV_per_atom": 38, "magnetic_order": "none"}, "run_times": {"this_property": ["Our DFT code, r²SCAN single point with Bader charges (9 atoms, 480 k-points): 19 s on 16 vCPUs (AMD EPYC)."]}}